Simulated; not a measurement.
{"formula": "YCu3Ga4", "space_group": "P4/mmm", "property": "relaxed structure and formation energy", "method": {"name": "r²SCAN", "program": "dft", "known_error": "On alloys and other crystals with few anions or none in our tests, it missed measured formation enthalpies by 0.05 eV per atom and volumes by 1.5% on average. Its competing phases and elements may have used any of our builds. Put on one zero, their energies agreed within 0.13 meV per atom in nine of ten, but about one magnetic run in fifty ended in another state."}, "notes": ["A learned potential took the relaxation's first steps, and DFT finished it. No distortion of lower symmetry was looked for, except any that an order of spins or orbitals brings, so the crystal may be unstable against one.", "The hull is built from a list of measured and predicted phases of these elements, in the same method. Most of those were relaxed by a learned potential and then loosely by DFT, which in a few left the potential's cell as it was.", "In our tests the cohesive energies of 22 transition metals missed by 0.4 eV per atom on average, and a compound carries its elements' errors in proportion.", "The states at the Fermi level are averaged over about 0.1 eV.", "A label such as Cu1 counts that element's sites, in the structure's order.", "The formation energy is relative to hcp Y (ferromagnetic in r²SCAN, unlike the real metal; the moments lower that metal by about 40 meV per Y atom), fcc Cu and α-Ga.", "Our list of phases has no other structure of this formula, so none was compared."], "values": {"formation_energy_eV_per_atom": -0.319, "energy_above_hull_meV_per_atom": 77, "cohesive_energy_eV_per_atom": 3.71, "band_gap_eV": 0.0, "states_at_fermi_level_per_eV_per_atom": 0.37, "unenhanced_sommerfeld_coefficient_mJ_per_K2_per_mol_of_atoms": 0.86, "density_g_per_cm3": 7.07, "volume_Å3_per_atom": 16.38, "magnetic_order": "none", "dimensions_of_bonding": 3, "is_polar": false, "nearest_neighbours_Å": {"Cu–Cu": 2.35, "Cu–Ga": 2.46, "Y–Cu": 3.09}, "neighbours": {"Y": "8 Cu at 3.09 Å and 8 Ga at 3.28 Å", "Cu1": "8 Ga at 2.48 Å [cube]", "Cu2": "1 Cu at 2.35 Å, 4 Ga at 2.46 Å and 4 Y at 3.09 Å", "Ga": "4 Cu (2 at 2.46 and 2 at 2.48 Å), 5 Ga at 2.86 Å and 2 Y at 3.28 Å"}, "lowest_mixture_of_other_formulas": [{"formula": "YCu6Ga6", "space_group": "Immm", "share_of_atoms": 0.609, "formation_energy_eV_per_atom": -0.304, "structure_is_by_analogy": true}, {"formula": "YCuGa3", "space_group": "I4mm", "share_of_atoms": 0.234, "formation_energy_eV_per_atom": -0.542, "structure_is_by_analogy": true}, {"formula": "Y2Cu3Ga5", "space_group": "Ibam", "share_of_atoms": 0.156, "formation_energy_eV_per_atom": -0.536, "structure_is_from": "Alexandria"}], "energy_above_that_mixture_meV_per_atom": 77}, "structure": {"cell": {"a": 4.039, "c": 8.035}, "sites": [["Y", "1a", 0, 0, 0], ["Cu", "1b", 0, 0, 0.5], ["Cu", "2h", 0.5, 0.5, 0.1465], ["Ga", "4i", 0, 0.5, 0.3217]], "relaxed_in": "r²SCAN", "before_relaxation": {"source": "a calculated one from the Alexandria database", "space_group": "P4/mmm", "cell": {"a": 4.08, "c": 8.162}, "sites": [["Y", "1a", 0, 0, 0], ["Cu", "1b", 0, 0, 0.5], ["Cu", "2h", 0.5, 0.5, 0.1455], ["Ga", "4i", 0, 0.5, 0.3215]]}}, "notes_on_the_results": {"notes": ["No lower state came from starting with parallel spins."]}, "run_times": {"relaxation_and_ground_state": ["The learned potential PET-MAD, first guess at the structure, which DFT may not use (8 atoms): 12 s on 4 vCPUs (Intel Xeon).", "r²SCAN single point, 5 runs (8 atoms): from 7 s (216 k-points, light settings) to 13 s (648 k-points) on 4 vCPUs (AMD EPYC), summing to 48 s.", "r²SCAN relaxation (8 atoms, 294 k-points, 5 steps): 17 s on 4 vCPUs (AMD EPYC).", "r²SCAN single point with band energies (8 atoms, 384 k-points, bands at 160 k-points): 17 s on 4 vCPUs (AMD EPYC).", "Together these used 6.3 vCPU-minutes."]}}